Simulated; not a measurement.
{"formula": "Li2PuCl6", "space_group": "P4_2/mnm", "property": "magnetic ground state among collinear orders", "method": {"name": "r²SCAN+U (U = 1 eV on Pu)", "program": "dft", "known_error": "Our tests don't give its error for the magnetic order of a compound of Np or Pu, and it can choose the wrong order, or give one to a crystal that really has none."}, "notes": ["The moments are spins alone, and a site's is that within a sphere whose radius is about 0.4 of its atom's shortest bond.", "The values with spin–orbit coupling rest on a further run, with no atom moved and the spins started along c. All the others leave it out. A small change in an actinide's spin doesn't show that the coupling matters little.", "The moments on plutonium are the spins alone, without the orbital moment, which opposes the spin and is usually as large or larger. The real moments on plutonium, and their order, may be quite different, or they may vanish."], "caution": "Some of these results are doubtful; see the notes after them.", "structure": {"cell": {"a": 6.143, "c": 11.543}, "sites": [["Li", "4e", 0, 0, 0.3338], ["Pu", "2a", 0, 0, 0], ["Cl", "4f", 0.302, 0.302, 0], ["Cl", "8j", 0.3023, 0.3023, 0.3302]], "relaxed_in": "r²SCAN+U (U = 1 eV on Pu)", "starting_structure": "a calculated one from the Alexandria database"}, "values": {"magnetic_order": "ferromagnetic", "kind_of_order_is_decided_in_this_method": false, "net_moment_μB_per_formula_unit": 4.0, "magnetisation_T": 0.21, "site_moments_μB": {"Pu": 3.86}, "with_spin_orbit": {"sizes_of_spin_moments_μB": {"Pu": 3.68}, "net_spin_moment_μB_per_formula_unit": 3.85}, "without_it_on_the_same_k_points": {"sizes_of_spin_moments_μB": {"Pu": 3.86}, "net_spin_moment_μB_per_formula_unit": 4.0}, "list_of_orders": [{"order": "spins opposed in all of the Pu–Pu pairs at 6.14 Å and half at 7.18 Å", "energy_meV_per_magnetic_atom": -0.7}, {"order": "spins opposed in none of the Pu–Pu pairs at 6.14 Å and half at 7.18 Å", "energy_meV_per_magnetic_atom": -0.5}, {"order": "spins opposed in half of the Pu–Pu pairs at 6.14 Å and all at 7.18 Å", "energy_meV_per_magnetic_atom": -0.5}, {"order": "spins opposed in half of the Pu–Pu pairs at 6.14 Å and half at 7.18 Å", "energy_meV_per_magnetic_atom": -0.4}, {"order": "parallel spins", "energy_meV_per_magnetic_atom": 0}]}, "ground_state": {"method": "r²SCAN+U", "program": "dft", "energy_above_hull_meV_per_atom": 0}, "notes_on_the_results": {"notes": ["By their coarse meshes of k-points, the list's energies can be several meV off.", "The lowest orders that were compared lie within 1 meV per magnetic atom of each other, so in this method the crystal would order only below about 10 K, if at all, unless other pairs of spins couple more strongly.", "The magnetic order is undecided, since the lowest states are too close to rank with confidence. One of them has opposed spins and no net moment, and the values are for another.", "This is the lowest state found from eight collinear starts. The list's distances and energies, per Pu, are from rougher runs with fewer k-points, on the structure relaxed from parallel spins. With the full k-points, and relaxed only where that promised a gain, the best other state lies 0.1 meV per Pu higher. In the rougher runs, an opposed order at −0.4 meV per Pu has a gap in r²SCAN+U that is 0.07 eV wider than parallel spins'. The list leaves out further states, from −0.4 up.", "An order of the f orbitals strains the crystal by up to 0.8% and shifts atoms by up to 0.05 Å, which is averaged out in the structure that is given.", "The electrons with a U may settle in several states, and this is the lowest that a search found in this cell. The orbitals with a U have less symmetry than the starting structure, and the atoms were free to follow."]}}